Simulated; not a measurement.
{"formula": "BaO", "space_group": "Fm-3m", "property": "Seebeck coefficient against doping and temperature", "of": {"carriers": "holes"}, "method": {"name": "Boltzmann equation at a constant relaxation time, on HSE06's bands with spin–orbit coupling, as our own script fitted them to its levels and r²SCAN's", "program": "The DFT code and BoltzTraP2 26.3.1", "known_error": "In our only tests with gaps over 1 eV in r²SCAN, on three oxides and TiCoSb, whose gaps reach 2.2 eV, it fell short of all 14 measured coefficients, typically by a third."}, "notes": ["BoltzTraP2 interpolated the bands from 198 k-points that symmetry leaves distinct, and misses further points near the edges by about 1 meV.", "Each mass is that of one parabolic band with as many holes and the same conductivity or Seebeck coefficient.", "While one sign of carrier conducts, the coefficient depends on how the relaxation time changes with energy, and not on its length. The second set of values has scattering in proportion to the density of states, which in doped crystals missed measurements by more, nearly always falling short, and sometimes had the wrong sign.", "Doping only moves the Fermi level in the static crystal's bands, which is crude at 10²¹ per cm³. Phonon drag and polarons are left out, and whether the crystal can be so doped or so heated isn't calculated.", "The remaining notes are on the crystal's structure and ground state.", "The gap in r²SCAN is typically 20 to 30% too narrow, by our tests."], "caution": "Some of these results are doubtful; see the notes after them.", "structure": {"cell": {"a": 5.544}, "sites": [["Ba", "4a", 0, 0, 0], ["O", "4b", 0.5, 0.5, 0.5]], "relaxed_in": "r²SCAN", "starting_structure": "a measured one from the Crystallography Open Database"}, "values": {"net_doping_per_cm3": [1e+18, 1e+19, 1e+20, 1e+21], "seebeck_coefficient_microvolt_per_K": {"300 K": [650, 453, 261, 106], "600 K": [759, 561, 365, 186], "900 K": [830, 632, 435, 248]}, "seebeck_coefficient_with_scattering_by_density_of_states_microvolt_per_K": {"300 K": [583, 386, 198, 55], "600 K": [682, 484, 289, 114], "900 K": [744, 546, 349, 164]}, "conductivity_over_relaxation_time_1e18_per_ohm_m_s": {"300 K": [0.028, 0.28, 2.7, 26], "600 K": [0.025, 0.25, 2.5, 24], "900 K": [0.023, 0.23, 2.3, 22]}, "fermi_level_below_the_valence_band_top_eV": {"300 K": [-0.13, -0.07, 0.0, 0.1], "600 K": [-0.32, -0.2, -0.08, 0.07], "900 K": [-0.54, -0.36, -0.18, 0.02]}, "conductivity_mass_in_electron_masses": {"300 K": [1.0, 1.0, 1.0, 1.1], "600 K": [1.1, 1.1, 1.1, 1.2], "900 K": [1.2, 1.2, 1.2, 1.3]}, "seebeck_mass_in_electron_masses": {"300 K": [3.4, 3.4, 3.4, 3.9], "600 K": [3.9, 3.9, 4.0, 4.2], "900 K": [4.5, 4.5, 4.6, 4.8]}, "highest_power_factor_over_relaxation_time_1e10_W_per_m_K2_s": {"300 K": 29, "600 K": 82, "900 K": 130}, "doping_at_that_power_factor_per_cm3": {"300 K": 1e+21, "600 K": 1e+21, "900 K": 1e+21}, "seebeck_coefficient_at_that_power_factor_microvolt_per_K": {"300 K": 106, "600 K": 186, "900 K": 248}, "gap_of_these_bands_eV": 3.28}, "ground_state": {"method": "r²SCAN", "program": "dft", "energy_above_hull_meV_per_atom": 0, "magnetic_order": "none"}, "notes_on_the_results": {"notes": ["The bands are r²SCAN's, corrected by a fit to HSE06's own levels at 58 k-points. Near the edges the fit misses a point that is left out of it by about 2 meV, on average.", "The bands have a gap of 3.28 eV, against a gap of 2.34 eV in r²SCAN with spin–orbit coupling.", "Within 0.3 eV of their top, the valence bands have maxima at X (3 valleys) and at X (3 valleys, 0.18 eV lower). Valleys with a barrier of under 15 meV between them count as one.", "The highest power factor is sought among the dopings of 10¹⁷ to 10²¹ per cm³ that give the coefficient the carriers' own sign, and leave the Fermi level within 0.5 eV of the gap. At 300, 600 and 900 K it is still rising at one of those limits."]}, "run_times": {"this_property": ["r²SCAN+SOC single point with band energies, 6 runs (2 atoms, 6×6×6 k-mesh): from 4 s (bands at 15 k-points) to 10 s (bands at 108 k-points) on 4 vCPUs, summing to 38 s.", "Gaussian-process model of a hybrid's correction to the bands, 3 runs: 1 to 2 s each on 4 vCPUs (Intel Xeon), summing to 4 s.", "HSE06+SOC single point with band energies, 2 runs (2 atoms, 5×5×5 k-mesh, light settings): 46 s (bands at 20 k-points) and 2.2 min (bands at 28 k-points) on 16 vCPUs (AMD EPYC).", "BoltzTraP2, band interpolation and Boltzmann transport (2 atoms, 4 bands, 198 irreducible k-points): 11 s on 4 vCPUs (Intel Xeon).", "BoltzTraP2, band interpolation and search for valleys (2 atoms, 4 bands, 198 irreducible k-points): 5 s on 4 vCPUs (Intel Xeon).", "Together these used 52 vCPU-minutes."]}}